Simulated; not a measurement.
{"formula": "RbCeON", "space_group": "R3m", "property": "Bader charges", "method": {"name": "r²SCAN, with Bader's analysis of the density", "program": "our DFT code", "known_error": "In our tests on over 100 crystals, our DFT code's and VASP's mean charges of an element differed by 0.01 e in the median, and by about 0.3 e at most, in perchlorates, where our DFT code's match a calculation with all the electrons."}, "notes": ["A Bader charge is not an oxidation state: in a salt it's usually smaller, and in an alloy it also counts how the atoms share the space.", "Our own script averages the atoms' charges, and gives any maximum of the density on a bond between two like atoms of a non-metal or metalloid to those atoms.", "The remaining notes are on the crystal's structure and ground state.", "The gap in r²SCAN is typically 20 to 30% too narrow, by our tests."], "values": {"mean_charges_e": {"Rb": 0.78, "Ce": 2.11, "O": -1.32, "N": -1.57}, "mean_basin_volumes_Å3": {"Rb": 24.8, "Ce": 16.8, "O": 16.4, "N": 17.1}}, "structure": {"cell": {"a": 3.604, "c": 20.038}, "sites": [["Rb", "3a", 0, 0, 0], ["Ce", "3a", 0, 0, 0.1701], ["O", "3a", 0, 0, 0.7773], ["N", "3a", 0, 0, 0.5547]], "relaxed_in": "r²SCAN", "starting_structure": "a calculated one from the Alexandria database"}, "ground_state": {"method": "r²SCAN", "program": "our DFT code", "energy_above_hull_meV_per_atom": 14, "magnetic_order": "none"}, "run_times": {"this_property": ["Our DFT code, r²SCAN single point with Bader charges (4 atoms, 500 k-points): 18 s on 4 vCPUs (Intel Xeon)."]}}